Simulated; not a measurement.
{"formula": "Fr2SnCl4", "space_group": "I4/mmm", "property": "Mössbauer parameters", "of": {"nucleus": "119Sn"}, "method": {"name": "r²SCAN+rVV10", "program": "dft", "known_error": "In our tests its isomer shifts missed 27 measured ones by 0.12 mm/s on average, and its splittings were typically a quarter off, and too large for tin(II)."}, "notes": ["The parameters are for atoms at rest. Velocities are for the γ ray of 23.87 keV. The splitting has the sign of eQVzz, for the excited level's tabulated quadrupole moment Q of −132 mb (Stone, IAEA, INDC(NDS)-0833, 2021).", "The isomer shift is against CaSnO₃ or SnO₂, from the density at the nucleus by a straight line that is fitted to the measured shifts of 27 sites. How well it ranks similar crystals hasn't been tested.", "Spin–orbit coupling is left out, which can move the gradients at and beside Sn. In our tests it moved some heavy elements' by next to nothing, and Bi's in Bi₂Se₃ by over half.", "The remaining notes are on the crystal's structure and ground state.", "Nearly all the compounds of Fr from which the hull is built are copies of like elements' compounds, so a missing competing phase is likelier than usual.", "The gap of a halide in r²SCAN+rVV10 is typically 25 to 35% too narrow, by our tests.", "With spin–orbit coupling a gap in r²SCAN+rVV10 is usually too narrow, so it needn't be nearer the real one than the gap without."], "values": {"sites": {"Sn": {"isomer_shift_mm_per_s": 4.25, "quadrupole_splitting_mm_per_s": -0.01, "Vzz_1e21_V_per_m2": 0.124, "asymmetry": 0, "Vzz_axis": "along c (towards a neighbouring Cl)"}}}, "structure": {"cell": {"a": 5.507, "c": 17.513}, "sites": [["Fr", "4e", 0, 0, 0.3587], ["Sn", "2a", 0, 0, 0], ["Cl", "4c", 0, 0.5, 0], ["Cl", "4e", 0, 0, 0.1607]], "relaxed_in": "r²SCAN+rVV10", "starting_structure": "a guess, made by putting other elements into another crystal's structure, with its cell estimated from like compounds, by learned potentials and a fit to DFT's volumes"}, "ground_state": {"method": "r²SCAN+rVV10", "program": "dft", "energy_above_hull_meV_per_atom": 21, "magnetic_order": "none"}, "notes_on_the_results": {"notes": ["By Löwdin's projections, Sn's valence shell holds 1.91 s and 1.43 p electrons, of which the p orbital along the axis of Vzz holds 0.48 electrons, and the two across it 0.48 each on average. These counts move charge from anions to cations, so they compare only between sites with like neighbours, and to about 0.03 electron. In our tests an imbalance of under 0.2 electron followed the gradient poorly. In a few test crystals an s electron was worth about +3.6 mm/s of shift, and a p electron −0.4."]}, "run_times": {"this_property": ["r²SCAN+rVV10 single point with electric field gradients (7 atoms, 147 k-points): 25 s on 4 vCPUs (Intel Xeon).", "r²SCAN+rVV10 single point (7 atoms, 147 k-points): 30 s on 4 vCPUs (Intel Xeon).", "Together these used 3.7 vCPU-minutes."]}}